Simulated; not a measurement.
{"step": "Ru(cymene)(chd)* → Ru(cyclo[CH2CHCHCHCHCH])(cymene)* + H*", "abbreviations": {"cymene": "p-cymene, C10H14", "chd": "1,3-cyclohexadiene, C6H8"}, "face": "Ru(0001)", "about": "Part of a network of reactions for the thermal atomic layer deposition of Ru on itself. The slab was cut from the crystal at rev-vdW-DF2's lattice (a = 2.711, c = 4.276 Å), and is 6.4 Å thick, with its lowest 50% of atoms held. In rev-vdW-DF2's tests of this slab with Cl, CO and an adatom, a finer k-mesh than the energies' moved an energy of adsorption by up to 0.01 eV (0.5%), a wider cell (where the site was the same) by 0.01 eV (0.6%), and more held layers by 0.07 eV (3.3%), where the percentages are of those energies' mean size.", "method": "Plane-wave PAW DFT in our DFT code. rev-vdW-DF2 made the structures and vibrations, from starts that learned potentials proposed, and r²SCAN+rVV10, optB88-vdW and RPBE are single points on those structures. optB88-vdW is close kin to rev-vdW-DF2, so their agreement shows little, and RPBE has no dispersion, so it binds large fragments too weakly. A star marks what is adsorbed. Each fragment is alone in its cell on a clean face, where a film that grows is crowded and rough. Energies are electronic, with no zero-point energy unless they say so. The slab is Ru100, with its lowest 50 atoms held, in a cell of 1.59 nm² by 30 Å, with a dipole correction. Its k-mesh is 2×2 shifted for structures and 3×3 shifted for energies, which are extrapolated from a Gaussian smearing of 0.2 eV. Each energy had a search for lower electronic states. rev-vdW-DF2's also tested for a magnet, and the other methods have spin only where it found one. Wavenumbers are with the slab held still, so by the reduced mass the stretch of a bond to one of its atoms is too low, by up to about half where that atom is much the lighter. Reactants and products are each at their lowest found, and apart, from runs that aren't among those timed here. For a metal complex that any cycle doses, a whole silane, H2, O2, O3 and N2O, that is only among the forms in which it lands from the gas. Free molecules and solids were relaxed in rev-vdW-DF2 too, in cells and meshes of their own, and each method has one cutoff for them and the slab. Atoms count as bonded within 1.22 times the sum of their covalent radii plus 0.1 Å, and hollows of different stacking aren't told apart.", "search": "The learned potential PET-MAD began 18 scans and 40 guesses with the bonds half made, and refined the lowest, which it also tried at 24 other places. Another learned potential climbed from 32 copies of the lowest tops. DFT tried 4 of the lowest paths, and a lower one may exist. Moves between sites and conformers are taken to be faster than the step. One calculator jumped between all these structures, which is the likely cause of any warning on its trajectory's energy.", "known_errors": ["Against 15 barriers of small molecules on Ru, Rh, Ir and NiAl, derived from measurements (three are those of functionals that match molecular beams, one of them RPBE), the mean absolute error was 0.41 eV (46% of the mean size) in rev-vdW-DF2, 0.50 (55%) in r²SCAN+rVV10, 0.35 (39%) in optB88-vdW and 0.16 (18%) in RPBE. On average rev-vdW-DF2 put the 7 from the gas 0.56 eV (77%) too low, the 5 splittings on the surface 0.29 eV (31%) too low and the 3 recombinations 0.28 eV (22%) too high. In rev-vdW-DF2, 29 differences between them of over 0.2 eV (0.87 on average) were 58% off, and 86% had the right sign. So rev-vdW-DF2 missed our pass mark (0.2 eV and 25%, with differences under 50% off and 85% right in sign). RPBE met it. Trends between faces are barely tested. No measured case had a halogen, a precursor or a large ligand, or was on Mo or a silicide.", "In all 26 whole reactions that were checked against tabulated enthalpies (of metal halides, carbonyls and RuO₄), all four methods put the way from the gaseous precursor to the film too far uphill, by a mean 1.6 to 1.9 eV a molecule (47% to 57% of the mean size). Their spread doesn't show this error, and how it's shared among the steps is unknown.", "A random 162 steps were searched again on PET-MAD alone, about three times as hard and from another seed. In rev-vdW-DF2 its top was over 0.1 eV lower (about 14% of a typical barrier) in 24, and that much higher in 11. Only 10 of the lower ones were converged saddles that lead to the products, and those were at most 0.5 eV lower.", "As a test of the program alone, VASP made r²SCAN+rVV10 single points on the same structures for 1099 steps of smaller fragments without spin. Its barriers differed from our DFT code's by a mean 0.004 eV (0.6% of their mean size), and by at most 0.03."], "outcome": "The top is a saddle that was converged on DFT's forces, with a negative curvature along its mode. DFT relaxations from its two sides gave the structures before and after it. Those could stop at 0.05 eV/Å, so either may be a shelf and no true minimum.", "top_above_the_reactants_eV": {"rev-vdW-DF2": 0.79, "r²SCAN+rVV10": 0.9, "optB88-vdW": 0.75, "RPBE": 0.16, "range": "0.74 eV, 114% of their mean size (0.15 eV without RPBE)"}, "top_above_the_free_molecule_eV": {"rev-vdW-DF2": -1.05, "r²SCAN+rVV10": -1.44, "optB88-vdW": -1.01, "RPBE": 1.2, "range": "2.64 eV, 225% of their mean size (0.43 eV without RPBE)", "signs": "differ, but only by RPBE's"}, "reaction_energy_eV": {"rev-vdW-DF2": -2.55, "r²SCAN+rVV10": -2.85, "optB88-vdW": -2.28, "RPBE": -1.21, "range": "1.64 eV, 74% of their mean size (0.57 eV without RPBE)", "signs": "agree"}, "rates": {"about": "By transition-state theory, at kT/h over the highest in free energy of the top and the two sides, with no tunnelling, diffusion or count of equivalent paths. Where two fragments meet, a constant is per site, and is to be multiplied by both coverages. The adsorbate's atoms vibrate harmonically on a rigid slab, with imaginary modes and those under 50 cm⁻¹ raised to that, which understates the entropy of what is loosely bound.", "°C": [200, 300, 400], "forward": {"rev-vdW-DF2_zero_point_change_to_the_top_eV": -0.1, "rev-vdW-DF2_prefactor_over_the_top_at_300_°C_per_s": "1.7e+13", "log10_rate_constant_per_s": {"rev-vdW-DF2": [5.8, 7.2, 8.1], "r²SCAN+rVV10": [4.7, 6.2, 7.3], "optB88-vdW": [6.3, 7.5, 8.4], "RPBE": [12.5, 12.7, 12.8], "range": [7.8, 6.5, 5.5], "range_without_RPBE": [1.6, 1.3, 1.1]}}, "backward": {"rev-vdW-DF2_zero_point_change_to_the_top_eV": 0.17, "rev-vdW-DF2_prefactor_over_the_top_at_300_°C_per_s": "1.6e+14", "log10_rate_constant_per_s": {"rev-vdW-DF2": [-23.2, -16.7, -12.1], "r²SCAN+rVV10": [-27.6, -20.2, -15.1], "optB88-vdW": [-19.9, -13.9, -9.7], "RPBE": [-2.2, 0.7, 2.7], "range": [25.4, 20.9, 17.8], "range_without_RPBE": [7.7, 6.3, 5.4]}}, "from_the_gas": {"about": "Of an ideal gas that is trapped at every collision, and then either leaves or takes this step, on 15 sites a nm².", "collisions_per_site_and_s_at_10_Pa": [4500.0, 4100.0, 3800.0], "log10_chance_per_collision": {"rev-vdW-DF2": [0.0, 0.0, 0.0], "r²SCAN+rVV10": [0.0, 0.0, 0.0], "optB88-vdW": [0.0, 0.0, 0.0], "RPBE": [-16.6, -14.6, -13.1], "range": [16.6, 14.6, 13.1], "range_without_RPBE": [0.0, 0.0, 0.0]}}}, "in_rev-vdW-DF2": {"apart": {"Ru(cymene)(chd)*": "C to 1 Ru (×3); H to 1 Ru", "Ru(cyclo[CH2CHCHCHCHCH])(cymene)*": "Ru to 4 Ru; C to 1 Ru (×9); C to 2 Ru", "H*": "H to 3 Ru"}, "along_the_path": {"before": {"eV_against_the_top_on_the_structures_mesh": -0.49, "parting_C35–H36_Å": 1.13, "bonded": "C to 1 Ru; H to 1 Ru (×2)"}, "top": {"eV_against_the_top_on_the_structures_mesh": 0.0, "parting_C35–H36_Å": 1.51, "bonded": "C to 1 Ru (×3); H to 1 Ru (×2)"}, "after": {"eV_against_the_top_on_the_structures_mesh": -0.58, "parting_C35–H36_Å": 2.47, "bonded": "C to 1 Ru (×3); H to 3 Ru; H to 1 Ru"}}, "at_the_top": {"bonds_to_the_slab_Å": {"C26–Ru(s)": [2.4], "C35–Ru(s)": [2.31], "H36–Ru(s)": [1.69], "C38–Ru(s)": [2.45], "H39–Ru(s)": [1.91]}, "own_bonds_Å": {"Ru1–C6": 2.24, "C2–C6": 1.5, "Ru1–C7": 2.22, "C6–C7": 1.43, "Ru1–C9": 2.23, "C7–C9": 1.42, "Ru1–C11": 2.28, "C9–C11": 1.43, "C11–C12": 1.51, "C12–C14": 1.53, "C12–C18": 1.54, "Ru1–C22": 2.23, "C11–C22": 1.42, "Ru1–C24": 2.19, "C6–C24": 1.43, "C22–C24": 1.43, "Ru1–C26": 2.14, "Ru1–C28": 2.13, "C26–C28": 1.44, "Ru1–C30": 2.21, "C28–C30": 1.43, "C30–C32": 1.52, "C32–C35": 1.53, "Ru1–C38": 2.24, "C26–C38": 1.47, "C35–C38": 1.49, "C38–H39": 1.15}, "bader_charge_e": 0.03, "bader_charges_e": {"Ru1": 0.65, "C2": 0.04, "C6": -0.05, "C7": -0.07, "C9": -0.11, "C11": -0.06, "C12": 0.07, "C14": 0.02, "C18": 0.02, "C22": -0.09, "C24": -0.1, "C26": -0.22, "C28": -0.1, "C30": -0.1, "C32": 0.06, "C35": -0.08, "C38": -0.22}, "work_function_eV": {"clean": 5.29, "with_it": 3.8}, "d_band_centre_of_the_bonded_atoms_when_clean_eV": -1.46, "largest_move_of_a_slab_atom_Å": 0.06, "wavenumbers_cm-1": "843i 21 29 36 46 58 76 80 99 103 133 159 168 178 194 221 227 245 272 291 301 327 341 350 363 374 410 424 432 447 498 501 509 555 586 601 623 655 681 733 775 795 812 828 844 855 867 876 894 897 905 920 934 944 968 969 988 1017 1027 1041 1052 1071 1077 1100 1102 1122 1136 1141 1180 1185 1197 1218 1252 1260 1271 1288 1303 1319 1342 1354 1356 1367 1367 1370 1401 1427 1428 1429 1434 1437 1444 1452 1459 1472 1505 1783 2371 2759 2780 2863 2928 2931 2939 2962 2975 2992 2997 3000 3002 3005 3025 3027 3037 3071 3072 3076 3112", "structure_Å": "Ru1 0.00 0.00 4.13; C2 -1.16 -2.24 6.40; H3 -0.18 -2.38 6.89; H4 -1.94 -2.36 7.17; H5 -1.29 -3.05 5.67; C6 -1.26 -0.90 5.75; C7 -2.06 -0.70 4.58; H8 -2.58 -1.55 4.13; C9 -2.14 0.58 3.97; H10 -2.71 0.69 3.04; C11 -1.46 1.72 4.50; C12 -1.60 3.04 3.79; H13 -1.54 2.83 2.70; C14 -0.50 4.06 4.11; H15 -0.60 4.93 3.45; H16 0.51 3.64 3.96; H17 -0.57 4.42 5.15; C18 -2.99 3.63 4.05; H19 -3.79 2.93 3.76; H20 -3.12 3.88 5.12; H21 -3.13 4.55 3.46; C22 -0.63 1.52 5.64; H23 -0.04 2.34 6.04; C24 -0.52 0.22 6.24; H25 0.15 0.08 7.08; C26 0.72 -0.99 2.38; H27 -0.08 -1.64 1.95; C28 1.45 -1.44 3.53; H29 1.37 -2.48 3.86; C30 2.17 -0.41 4.22; H31 2.60 -0.67 5.19; C32 2.97 0.57 3.39; H33 3.40 1.36 4.02; H34 3.82 0.05 2.90; C35 2.06 1.22 2.33; H36 3.21 1.62 1.44; H37 1.80 2.26 2.59; C38 0.82 0.44 2.09; H39 -0.15 1.04 1.91; Ru(s) 1.05 -1.29 0.02; Ru(s) 2.42 1.10 0.05; Ru(s) -0.30 1.08 0.01"}}, "notes": ["Ru(cymene)(chd)* is taken as it lands from the gas, with no full bond from its Ru to the slab. A form with one may be much lower, and may be the one in which it lands on another face.", "Whatever has over nine atoms other than H is in a wider cell than the rest. Each energy is taken against its own cell's clean slab.", "In RPBE the reactant lies above the free molecule at this structure, so that method's rates here mean little."], "doubts": ["Some of these results are doubtful; see the notes after them."], "notes_on_the_results": {"doubts": ["Ru(cyclo[CH2CHCHCHCHCH])(cymene)* has a ring that lies on the slab, and holds its Ru by only one carbon, so it's well on the way to splitting."]}, "run_times": ["a search for a fragment's poses with the learned potential PET-MAD (139 atoms): 688 s on 16 vCPUs (AMD EPYC).", "a search for a step's saddles with the learned potential PET-MAD (139 atoms): 2,861 s on 16 vCPUs (AMD EPYC).", "rev-vdW-DF2 search for a saddle and its ends in our DFT code, with the learned potential PET-MAD choosing the steps, 2 runs (139 atoms): 1,632 to 2,551 s each on 16 vCPUs (AMD EPYC).", "rev-vdW-DF2 relaxation of a slab in our DFT code (100 atoms): 82 s on 16 vCPUs (AMD EPYC).", "rev-vdW-DF2 single point on a slab in our DFT code, with a search for lower electronic states, 2 runs (100 atoms): 54 to 904 s each on 16 vCPUs (AMD EPYC).", "r²SCAN+rVV10 single point on a slab in our DFT code, with a search for lower electronic states, 2 runs (100 to 139 atoms): 340 to 468 s each on 16 vCPUs (AMD EPYC).", "optB88-vdW single point on a slab in our DFT code, with a search for lower electronic states, 2 runs (100 to 139 atoms): 97 to 138 s each on 16 vCPUs (AMD EPYC).", "RPBE single point on a slab in our DFT code, with a search for lower electronic states, 2 runs (100 to 139 atoms): 81 to 132 s each on 16 vCPUs (AMD EPYC).", "searches for saddles and their ends with a learned potential, and not DFT (139 atoms): 27 s on one shared H100.", "a run of our DFT code that needed more memory (139 atoms): 404 s on 16 vCPUs (AMD EPYC).", "rev-vdW-DF2 single point on a slab in our DFT code, with a search for lower electronic states (139 atoms): 635 s on 32 vCPUs (AMD EPYC).", "rev-vdW-DF2 force constants of an adsorbate by finite differences in our DFT code, 7 runs (139 atoms): 1,098 to 1,668 s each on 16 vCPUs (AMD EPYC)."]}